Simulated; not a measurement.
{"series": "A film of a polar (Pca2₁) fluorite-type crystal (001), 8 cation planes thick, at the polar bulk's lattice, between Cr(110) electrodes", "what_changes": "the film", "about": "These values are gathered from the members' own records, and the series may have further members that aren't given here. A pair of members is compared in the methods that have both. The methods disagree on it if two put it in opposite orders, each by more than any stated margin, and it's otherwise too close to tell if one is within that margin. Signs are counted likewise. A percentage is null where the mean size is within the margin. Agreement between methods doesn't show that they're right.", "quantities": [{"quantity": "the electron barrier at the top electrode, with the polarisation pointing towards it, with HSE06's band edges, in eV", "methods_and_checks": ["Each is a shorted, periodic stack at 0 K, relaxed in r²SCAN+rVV10 in VASP from one domain, with interfaces that the learned potential PET-MAD proposed. The other methods are single points on that structure. The electrodes are strained onto the film, by amounts and in cells that can differ between members. An alloy is one ordered arrangement. A stack with an electrode of pure Fe, Co or Ni has collinear spin, and any other has no spin, even if it's magnetic. A barrier is the distance from the Fermi level to the film's band edge, extrapolated to its outermost cations along the straight line of the electrostatic potential at its middle's atoms, whose slope is the field. In a polar (001) fluorite that line is fitted with a tail from each face, which falls to 31% a plane, so its field is the one that the middle would have without the faces' distortions. The values with HSE06's edges are r²SCAN+rVV10's, moved by HSE06's shift of the edge in the film's bulk, so for one bulk their changes are r²SCAN+rVV10's own. These ideal interfaces miss our marks against measured ones, which are rough, oxidised and full of defects. Our 52 barriers with HSE06's edges are a mean of 0.6 eV (28%) off, counting three that we couldn't calculate as wholly wrong, and their changes between electrodes 0.47 eV (94%), with 71% of signs right. In GaN the Fermi level always came out too near the valence band, by up to 1.2 eV. In our own tests, HSE06 in the whole stack differed from its edges alone by a mean of 0.15 eV, and by up to 0.7 (25%). An electrode twice as thick moved two stacks' barriers by up to 0.07 eV (3%), and Quantum ESPRESSO matched VASP's PBEsol barriers to a mean of 0.01 eV (under 1%). Faces of nearly the same energy can have very different barriers, and the search can miss a lower one. Between HfO₂, Hf₀.₅Zr₀.₅O₂ and ZrO₂ on one electrode, beyond the usual shift between those films, 30% of the barriers differed by over 0.25 eV (14% of their mean), and the worst by 2.5 eV, which can reverse the change on switching. So such a difference may come from the face that was found, and not from the film or electrode."], "members": [{"member": "HfO₂", "note": "Its cell has 52 Å², with an electrode strained by up to 5%. It has doubts on spin.", "HSE06's edges on r²SCAN+rVV10's line-up": 2.25}, {"member": "Hf₀.₅Zr₀.₅O₂", "note": "Its cell has 79 Å², with an electrode strained by up to 5%.", "HSE06's edges on r²SCAN+rVV10's line-up": 2.38}, {"member": "ZrO₂", "note": "Its cell has 80 Å², with an electrode strained by up to 5%.", "HSE06's edges on r²SCAN+rVV10's line-up": 1.58}]}, {"quantity": "the electron barrier at the top electrode, with the polarisation pointing towards it, in eV", "methods_and_checks": ["Each is a shorted, periodic stack at 0 K, relaxed in r²SCAN+rVV10 in VASP from one domain, with interfaces that the learned potential PET-MAD proposed. The other methods are single points on that structure. The electrodes are strained onto the film, by amounts and in cells that can differ between members. An alloy is one ordered arrangement. A stack with an electrode of pure Fe, Co or Ni has collinear spin, and any other has no spin, even if it's magnetic. A barrier is the distance from the Fermi level to the film's band edge, extrapolated to its outermost cations along the straight line of the electrostatic potential at its middle's atoms, whose slope is the field. In a polar (001) fluorite that line is fitted with a tail from each face, which falls to 31% a plane, so its field is the one that the middle would have without the faces' distortions. These ideal interfaces miss our marks against measured ones, which are rough, oxidised and full of defects. Our 52 barriers with HSE06's edges are a mean of 0.6 eV (28%) off, counting three that we couldn't calculate as wholly wrong, and their changes between electrodes 0.47 eV (94%), with 71% of signs right. In GaN the Fermi level always came out too near the valence band, by up to 1.2 eV. In our own tests, HSE06 in the whole stack differed from its edges alone by a mean of 0.15 eV, and by up to 0.7 (25%). An electrode twice as thick moved two stacks' barriers by up to 0.07 eV (3%), and Quantum ESPRESSO matched VASP's PBEsol barriers to a mean of 0.01 eV (under 1%). Faces of nearly the same energy can have very different barriers, and the search can miss a lower one. Between HfO₂, Hf₀.₅Zr₀.₅O₂ and ZrO₂ on one electrode, beyond the usual shift between those films, 30% of the barriers differed by over 0.25 eV (14% of their mean), and the worst by 2.5 eV, which can reverse the change on switching. So such a difference may come from the face that was found, and not from the film or electrode."], "members": [{"member": "HfO₂", "note": "Its cell has 52 Å², with an electrode strained by up to 5%. It has doubts on spin.", "r²SCAN+rVV10": 1.82, "PBEsol": 1.57, "LDA": 1.49, "RPBE": 1.69}, {"member": "Hf₀.₅Zr₀.₅O₂", "note": "Its cell has 79 Å², with an electrode strained by up to 5%.", "r²SCAN+rVV10": 1.95, "PBEsol": 1.69, "LDA": 1.63, "RPBE": 1.76}, {"member": "ZrO₂", "note": "Its cell has 80 Å², with an electrode strained by up to 5%.", "r²SCAN+rVV10": 1.17, "PBEsol": 0.98, "LDA": 0.94, "RPBE": 1.03}], "agreement": {"margin": 0.05, "all methods": {"on_each_member's_sign": {"agree": 3, "disagree": 0}, "on_each_pair's_order": {"agree": 3, "disagree": 0}}, "PBEsol against r²SCAN+rVV10": {"on_each_member's_sign": {"agree": 3, "disagree": 0}, "on_each_pair's_order": {"agree": 3, "disagree": 0}, "mean_difference": -0.233, "mean_absolute_difference_as_percent_of_the_mean_size": 14.2, "mean_absolute_difference_in_changes_between_members_as_percent_of_their_mean_size": 9.0}, "LDA against r²SCAN+rVV10": {"on_each_member's_sign": {"agree": 3, "disagree": 0}, "on_each_pair's_order": {"agree": 3, "disagree": 0}, "mean_difference": -0.293, "mean_absolute_difference_as_percent_of_the_mean_size": 17.8, "mean_absolute_difference_in_changes_between_members_as_percent_of_their_mean_size": 12.8}, "RPBE against r²SCAN+rVV10": {"on_each_member's_sign": {"agree": 3, "disagree": 0}, "on_each_pair's_order": {"agree": 3, "disagree": 0}, "mean_difference": -0.153, "mean_absolute_difference_as_percent_of_the_mean_size": 9.3, "mean_absolute_difference_in_changes_between_members_as_percent_of_their_mean_size": 7.7}}}, {"quantity": "the electron barrier at the top electrode, with the polarisation pointing away from it, with HSE06's band edges, in eV", "methods_and_checks": ["Each is a shorted, periodic stack at 0 K, relaxed in r²SCAN+rVV10 in VASP from one domain, with interfaces that the learned potential PET-MAD proposed. The other methods are single points on that structure. The electrodes are strained onto the film, by amounts and in cells that can differ between members. An alloy is one ordered arrangement. A stack with an electrode of pure Fe, Co or Ni has collinear spin, and any other has no spin, even if it's magnetic. A barrier is the distance from the Fermi level to the film's band edge, extrapolated to its outermost cations along the straight line of the electrostatic potential at its middle's atoms, whose slope is the field. In a polar (001) fluorite that line is fitted with a tail from each face, which falls to 31% a plane, so its field is the one that the middle would have without the faces' distortions. The values with HSE06's edges are r²SCAN+rVV10's, moved by HSE06's shift of the edge in the film's bulk, so for one bulk their changes are r²SCAN+rVV10's own. These ideal interfaces miss our marks against measured ones, which are rough, oxidised and full of defects. Our 52 barriers with HSE06's edges are a mean of 0.6 eV (28%) off, counting three that we couldn't calculate as wholly wrong, and their changes between electrodes 0.47 eV (94%), with 71% of signs right. In GaN the Fermi level always came out too near the valence band, by up to 1.2 eV. In our own tests, HSE06 in the whole stack differed from its edges alone by a mean of 0.15 eV, and by up to 0.7 (25%). An electrode twice as thick moved two stacks' barriers by up to 0.07 eV (3%), and Quantum ESPRESSO matched VASP's PBEsol barriers to a mean of 0.01 eV (under 1%). Faces of nearly the same energy can have very different barriers, and the search can miss a lower one. Between HfO₂, Hf₀.₅Zr₀.₅O₂ and ZrO₂ on one electrode, beyond the usual shift between those films, 30% of the barriers differed by over 0.25 eV (14% of their mean), and the worst by 2.5 eV, which can reverse the change on switching. So such a difference may come from the face that was found, and not from the film or electrode."], "members": [{"member": "HfO₂", "note": "Its cell has 52 Å², with an electrode strained by up to 5%. It has doubts on spin.", "HSE06's edges on r²SCAN+rVV10's line-up": 2.1}, {"member": "Hf₀.₅Zr₀.₅O₂", "note": "Its cell has 79 Å², with an electrode strained by up to 5%.", "HSE06's edges on r²SCAN+rVV10's line-up": 2.08}, {"member": "ZrO₂", "note": "Its cell has 80 Å², with an electrode strained by up to 5%.", "HSE06's edges on r²SCAN+rVV10's line-up": 1.77}]}, {"quantity": "the electron barrier at the top electrode, with the polarisation pointing away from it, in eV", "methods_and_checks": ["Each is a shorted, periodic stack at 0 K, relaxed in r²SCAN+rVV10 in VASP from one domain, with interfaces that the learned potential PET-MAD proposed. The other methods are single points on that structure. The electrodes are strained onto the film, by amounts and in cells that can differ between members. An alloy is one ordered arrangement. A stack with an electrode of pure Fe, Co or Ni has collinear spin, and any other has no spin, even if it's magnetic. A barrier is the distance from the Fermi level to the film's band edge, extrapolated to its outermost cations along the straight line of the electrostatic potential at its middle's atoms, whose slope is the field. In a polar (001) fluorite that line is fitted with a tail from each face, which falls to 31% a plane, so its field is the one that the middle would have without the faces' distortions. These ideal interfaces miss our marks against measured ones, which are rough, oxidised and full of defects. Our 52 barriers with HSE06's edges are a mean of 0.6 eV (28%) off, counting three that we couldn't calculate as wholly wrong, and their changes between electrodes 0.47 eV (94%), with 71% of signs right. In GaN the Fermi level always came out too near the valence band, by up to 1.2 eV. In our own tests, HSE06 in the whole stack differed from its edges alone by a mean of 0.15 eV, and by up to 0.7 (25%). An electrode twice as thick moved two stacks' barriers by up to 0.07 eV (3%), and Quantum ESPRESSO matched VASP's PBEsol barriers to a mean of 0.01 eV (under 1%). Faces of nearly the same energy can have very different barriers, and the search can miss a lower one. Between HfO₂, Hf₀.₅Zr₀.₅O₂ and ZrO₂ on one electrode, beyond the usual shift between those films, 30% of the barriers differed by over 0.25 eV (14% of their mean), and the worst by 2.5 eV, which can reverse the change on switching. So such a difference may come from the face that was found, and not from the film or electrode."], "members": [{"member": "HfO₂", "note": "Its cell has 52 Å², with an electrode strained by up to 5%. It has doubts on spin.", "r²SCAN+rVV10": 1.68, "PBEsol": 1.41, "LDA": 1.33, "RPBE": 1.53}, {"member": "Hf₀.₅Zr₀.₅O₂", "note": "Its cell has 79 Å², with an electrode strained by up to 5%.", "r²SCAN+rVV10": 1.65, "PBEsol": 1.4, "LDA": 1.35, "RPBE": 1.46}, {"member": "ZrO₂", "note": "Its cell has 80 Å², with an electrode strained by up to 5%.", "r²SCAN+rVV10": 1.36, "PBEsol": 1.13, "LDA": 1.09, "RPBE": 1.18}], "agreement": {"margin": 0.05, "all methods": {"on_each_member's_sign": {"agree": 3, "disagree": 0}, "on_each_pair's_order": {"agree": 2, "disagree": 0, "too_close_to_tell": 1}}, "PBEsol against r²SCAN+rVV10": {"on_each_member's_sign": {"agree": 3, "disagree": 0}, "on_each_pair's_order": {"agree": 2, "disagree": 0, "too_close_to_tell": 1}, "mean_difference": -0.25, "mean_absolute_difference_as_percent_of_the_mean_size": 16.0, "mean_absolute_difference_in_changes_between_members_as_percent_of_their_mean_size": 12.5}, "LDA against r²SCAN+rVV10": {"on_each_member's_sign": {"agree": 3, "disagree": 0}, "on_each_pair's_order": {"agree": 2, "disagree": 0, "too_close_to_tell": 1}, "mean_difference": -0.307, "mean_absolute_difference_as_percent_of_the_mean_size": 19.6, "mean_absolute_difference_in_changes_between_members_as_percent_of_their_mean_size": 25.0}, "RPBE against r²SCAN+rVV10": {"on_each_member's_sign": {"agree": 3, "disagree": 0}, "on_each_pair's_order": {"agree": 2, "disagree": 0, "too_close_to_tell": 1}, "mean_difference": -0.173, "mean_absolute_difference_as_percent_of_the_mean_size": 11.1, "mean_absolute_difference_in_changes_between_members_as_percent_of_their_mean_size": 12.5}}}, {"quantity": "the upward polarisation in the film's middle, as a share of the bulk's at the same strain, after relaxing from the upward state", "methods_and_checks": ["Each is a shorted, periodic stack at 0 K, relaxed in r²SCAN+rVV10 in VASP from one domain, with interfaces that the learned potential PET-MAD proposed. The other methods are single points on that structure. The electrodes are strained onto the film, by amounts and in cells that can differ between members. An alloy is one ordered arrangement. A stack with an electrode of pure Fe, Co or Ni has collinear spin, and any other has no spin, even if it's magnetic. The barriers' changes on switching also miss our mark. Eight are a mean of 0.7 eV (130%) from measured ones, which is worse than guessing no change. SrRuO₃'s screening length on BaTiO₃ is 2.1 and 3.4 times two measured ones. An electrode twice as thick moved two stacks' changes by 0.05 eV (14 and 10%). Faces of nearly the same energy can have very different barriers, and the search can miss a lower one. Between HfO₂, Hf₀.₅Zr₀.₅O₂ and ZrO₂ on one electrode, beyond the usual shift between those films, 30% of the barriers differed by over 0.25 eV (14% of their mean), and the worst by 2.5 eV, which can reverse the change on switching. So such a difference may come from the face that was found, and not from the film or electrode."], "members": [{"member": "HfO₂", "note": "Its cell has 52 Å², with an electrode strained by up to 5%. It has doubts on spin.", "r²SCAN+rVV10": 1.02}, {"member": "Hf₀.₅Zr₀.₅O₂", "note": "Its cell has 79 Å², with an electrode strained by up to 5%.", "r²SCAN+rVV10": 1.04}, {"member": "ZrO₂", "note": "Its cell has 80 Å², with an electrode strained by up to 5%.", "r²SCAN+rVV10": 0.95}]}, {"quantity": "the top electrode's electron barrier with the polarisation pointing away from it, less that with it pointing towards it, in eV", "methods_and_checks": ["Each is a shorted, periodic stack at 0 K, relaxed in r²SCAN+rVV10 in VASP from one domain, with interfaces that the learned potential PET-MAD proposed. The other methods are single points on that structure. The electrodes are strained onto the film, by amounts and in cells that can differ between members. An alloy is one ordered arrangement. A stack with an electrode of pure Fe, Co or Ni has collinear spin, and any other has no spin, even if it's magnetic. A barrier is the distance from the Fermi level to the film's band edge, extrapolated to its outermost cations along the straight line of the electrostatic potential at its middle's atoms, whose slope is the field. In a polar (001) fluorite that line is fitted with a tail from each face, which falls to 31% a plane, so its field is the one that the middle would have without the faces' distortions. A cubic electrode on a perovskite starts from one registry in both polarities, and otherwise each polarity has its own lowest interfaces. A change in their bonding can outweigh the imperfect screening, and reverse the sign. The barriers' changes on switching also miss our mark. Eight are a mean of 0.7 eV (130%) from measured ones, which is worse than guessing no change. SrRuO₃'s screening length on BaTiO₃ is 2.1 and 3.4 times two measured ones. An electrode twice as thick moved two stacks' changes by 0.05 eV (14 and 10%). Faces of nearly the same energy can have very different barriers, and the search can miss a lower one. Between HfO₂, Hf₀.₅Zr₀.₅O₂ and ZrO₂ on one electrode, beyond the usual shift between those films, 30% of the barriers differed by over 0.25 eV (14% of their mean), and the worst by 2.5 eV, which can reverse the change on switching. So such a difference may come from the face that was found, and not from the film or electrode."], "members": [{"member": "HfO₂", "note": "Its cell has 52 Å², with an electrode strained by up to 5%. It has doubts on spin.", "r²SCAN+rVV10": -0.14, "PBEsol": -0.16, "LDA": -0.16, "RPBE": -0.16}, {"member": "Hf₀.₅Zr₀.₅O₂", "note": "Its cell has 79 Å², with an electrode strained by up to 5%.", "r²SCAN+rVV10": -0.3, "PBEsol": -0.29, "LDA": -0.28, "RPBE": -0.3}, {"member": "ZrO₂", "note": "Its cell has 80 Å², with an electrode strained by up to 5%.", "r²SCAN+rVV10": 0.19, "PBEsol": 0.15, "LDA": 0.15, "RPBE": 0.14}], "agreement": {"margin": 0.05, "all methods": {"on_each_member's_sign": {"agree": 3, "disagree": 0}, "on_each_pair's_order": {"agree": 3, "disagree": 0}}, "PBEsol against r²SCAN+rVV10": {"on_each_member's_sign": {"agree": 3, "disagree": 0}, "on_each_pair's_order": {"agree": 3, "disagree": 0}, "mean_difference": -0.0167, "mean_absolute_difference_as_percent_of_the_mean_size": 11.1, "mean_absolute_difference_in_changes_between_members_as_percent_of_their_mean_size": 10.2}, "LDA against r²SCAN+rVV10": {"on_each_member's_sign": {"agree": 3, "disagree": 0}, "on_each_pair's_order": {"agree": 3, "disagree": 0}, "mean_difference": -0.0133, "mean_absolute_difference_as_percent_of_the_mean_size": 12.7, "mean_absolute_difference_in_changes_between_members_as_percent_of_their_mean_size": 12.2}, "RPBE against r²SCAN+rVV10": {"on_each_member's_sign": {"agree": 3, "disagree": 0}, "on_each_pair's_order": {"agree": 3, "disagree": 0}, "mean_difference": -0.0233, "mean_absolute_difference_as_percent_of_the_mean_size": 11.1, "mean_absolute_difference_in_changes_between_members_as_percent_of_their_mean_size": 10.2}}}, {"quantity": "the top electrode's effective screening length, in Å", "methods_and_checks": ["Each is a shorted, periodic stack at 0 K, relaxed in r²SCAN+rVV10 in VASP from one domain, with interfaces that the learned potential PET-MAD proposed. The other methods are single points on that structure. The electrodes are strained onto the film, by amounts and in cells that can differ between members. An alloy is one ordered arrangement. A stack with an electrode of pure Fe, Co or Ni has collinear spin, and any other has no spin, even if it's magnetic. A barrier is the distance from the Fermi level to the film's band edge, extrapolated to its outermost cations along the straight line of the electrostatic potential at its middle's atoms, whose slope is the field. In a polar (001) fluorite that line is fitted with a tail from each face, which falls to 31% a plane, so its field is the one that the middle would have without the faces' distortions. The effective screening length is ε₀ times the barrier's change on switching, over the displacement field's. A cubic electrode on a perovskite starts from one registry in both polarities, and otherwise each polarity has its own lowest interfaces. A change in their bonding can outweigh the imperfect screening, and reverse the sign. The barriers' changes on switching also miss our mark. Eight are a mean of 0.7 eV (130%) from measured ones, which is worse than guessing no change. SrRuO₃'s screening length on BaTiO₃ is 2.1 and 3.4 times two measured ones. An electrode twice as thick moved two stacks' changes by 0.05 eV (14 and 10%). Faces of nearly the same energy can have very different barriers, and the search can miss a lower one. Between HfO₂, Hf₀.₅Zr₀.₅O₂ and ZrO₂ on one electrode, beyond the usual shift between those films, 30% of the barriers differed by over 0.25 eV (14% of their mean), and the worst by 2.5 eV, which can reverse the change on switching. So such a difference may come from the face that was found, and not from the film or electrode."], "members": [{"member": "HfO₂", "note": "Its cell has 52 Å², with an electrode strained by up to 5%. It has doubts on spin.", "r²SCAN+rVV10": -0.011}, {"member": "Hf₀.₅Zr₀.₅O₂", "note": "Its cell has 79 Å², with an electrode strained by up to 5%.", "r²SCAN+rVV10": -0.023}, {"member": "ZrO₂", "note": "Its cell has 80 Å², with an electrode strained by up to 5%.", "r²SCAN+rVV10": 0.017}]}, {"quantity": "the field along the polarisation, in MV/cm", "methods_and_checks": ["Each is a shorted, periodic stack at 0 K, relaxed in r²SCAN+rVV10 in VASP from one domain, with interfaces that the learned potential PET-MAD proposed. The other methods are single points on that structure. The electrodes are strained onto the film, by amounts and in cells that can differ between members. An alloy is one ordered arrangement. A stack with an electrode of pure Fe, Co or Ni has collinear spin, and any other has no spin, even if it's magnetic. A barrier is the distance from the Fermi level to the film's band edge, extrapolated to its outermost cations along the straight line of the electrostatic potential at its middle's atoms, whose slope is the field. In a polar (001) fluorite that line is fitted with a tail from each face, which falls to 31% a plane, so its field is the one that the middle would have without the faces' distortions. A cubic electrode on a perovskite starts from one registry in both polarities, and otherwise each polarity has its own lowest interfaces. A change in their bonding can outweigh the imperfect screening, and reverse the sign. The barriers' changes on switching also miss our mark. Eight are a mean of 0.7 eV (130%) from measured ones, which is worse than guessing no change. SrRuO₃'s screening length on BaTiO₃ is 2.1 and 3.4 times two measured ones. An electrode twice as thick moved two stacks' changes by 0.05 eV (14 and 10%). Faces of nearly the same energy can have very different barriers, and the search can miss a lower one. Between HfO₂, Hf₀.₅Zr₀.₅O₂ and ZrO₂ on one electrode, beyond the usual shift between those films, 30% of the barriers differed by over 0.25 eV (14% of their mean), and the worst by 2.5 eV, which can reverse the change on switching. So such a difference may come from the face that was found, and not from the film or electrode."], "members": [{"member": "HfO₂", "note": "Its cell has 52 Å², with an electrode strained by up to 5%. It has doubts on spin.", "r²SCAN+rVV10": 0.81, "PBEsol": 0.91, "LDA": 0.89, "RPBE": 0.88}, {"member": "Hf₀.₅Zr₀.₅O₂", "note": "Its cell has 79 Å², with an electrode strained by up to 5%.", "r²SCAN+rVV10": 1.7, "PBEsol": 1.64, "LDA": 1.6, "RPBE": 1.68}, {"member": "ZrO₂", "note": "Its cell has 80 Å², with an electrode strained by up to 5%.", "r²SCAN+rVV10": -1.08, "PBEsol": -0.83, "LDA": -0.85, "RPBE": -0.8}], "agreement": {"margin": 0.3, "all methods": {"on_each_member's_sign": {"agree": 3, "disagree": 0}, "on_each_pair's_order": {"agree": 3, "disagree": 0}}, "PBEsol against r²SCAN+rVV10": {"on_each_member's_sign": {"agree": 3, "disagree": 0}, "on_each_pair's_order": {"agree": 3, "disagree": 0}, "mean_difference": 0.0967, "mean_absolute_difference_as_percent_of_the_mean_size": 11.4, "mean_absolute_difference_in_changes_between_members_as_percent_of_their_mean_size": 11.2}, "LDA against r²SCAN+rVV10": {"on_each_member's_sign": {"agree": 3, "disagree": 0}, "on_each_pair's_order": {"agree": 3, "disagree": 0}, "mean_difference": 0.07, "mean_absolute_difference_as_percent_of_the_mean_size": 11.4, "mean_absolute_difference_in_changes_between_members_as_percent_of_their_mean_size": 11.9}, "RPBE against r²SCAN+rVV10": {"on_each_member's_sign": {"agree": 3, "disagree": 0}, "on_each_pair's_order": {"agree": 3, "disagree": 0}, "mean_difference": 0.11, "mean_absolute_difference_as_percent_of_the_mean_size": 10.3, "mean_absolute_difference_in_changes_between_members_as_percent_of_their_mean_size": 10.8}}}]}